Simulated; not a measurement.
{"formula": "BaGe2", "space_group": "Pnma", "property": "point defect", "of": {"defect": "Ga on Ge's site", "site": ["Ge", "4c", 0.422, 0.25, 0.5908]}, "method": {"name": "DD-RSH-CAM supercell at one k-point, with the atoms held where r²SCAN left them after a search in PBEsol, and corrected for its size", "program": "VASP 6.6.1, with our DFT code for the band gap and the permittivities, and pydefect 0.10.1 for the correction", "known_error": "Four deep acceptors' levels were 0.4 to 1.2 eV deeper than measured."}, "notes": ["Only the nearest neighbours are listed, so longer bonds may be left out."], "caution": "Some of these results are doubtful; see the notes after them.", "values": {"host_band_gap_eV": 0.97, "stable_charges": [0, -1], "transition_levels": [{"charges": "0/-1", "above_valence_band_eV": null, "below_conduction_band_eV": null}]}, "structure": {"cell": {"a": 9.181, "b": 6.844, "c": 11.704}, "sites": [["Ba", "4c", 0.0137, 0.25, 0.1918], ["Ba", "4c", 0.3457, 0.25, 0.9057], ["Ge", "4c", 0.1955, 0.25, 0.4608], ["Ge", "4c", 0.422, 0.25, 0.5908], ["Ge", "8d", 0.1933, 0.0647, 0.6482]], "relaxed_in": "r²SCAN", "starting_structure": "a calculated one from the Materials Project"}, "ground_state": {"method": "r²SCAN", "program": "our DFT code", "energy_above_hull_meV_per_atom": 0, "magnetic_order": "none"}, "notes_on_the_results": {"notes": ["Charges from +1 to −1 were calculated, in a supercell of 48 atoms whose images lie 11.5 Å apart. There, at one mean-value k-point, away from Γ, VASP relaxed eleven defect structures with PBEsol, and then, with r²SCAN, the best at each charge that the defect held. A relaxation stops, often at its first step in the second functional, once it is predicted to gain under 4 meV more in the first or 8 meV in the second, and that gain is counted. One that runs out of steps may have up to 50 meV left. The size correction (after Kumagai and Oba) uses a static permittivity of 18.2 to 19.6 by axis. Of three sites it is on the one that is lowest at a charge of −1, by 0.02 and 0.10 eV in PBEsol. Its other charges were started only there, and on another site its levels may differ.", "VASP then ran DD-RSH-CAM on three of the defect's structures and on the perfect cell, with the atoms held. Those are the states that were stable in r²SCAN or might become so, and the hybrid hasn't tested any other charge. The valence-band top is the perfect cell's highest level, moved by r²SCAN's step from its k-point to the true top, and the gap of 1.0 eV is DD-RSH-CAM's by our DFT code. DD-RSH-CAM's share of exact exchange falls from 100% at short range to 9% at long range, which is the inverse of the crystal's electronic permittivity, and is half way between at 0.4 Å.", "A carrier is widely spread in the hybrid. In so small a cell its exchange with itself and the size correction then make its level too deep, so that isn't settled. In our tests such acceptors came out 0.15 to 0.35 eV deeper than measured.", "A charge of +1 isn't counted, since its last carriers are probably the band's own, which only so small a cell holds near the defect.", "As the Fermi level rises through the gap, the defect's charge seems to go from +1 to 0, then −1. (+1/0) isn't settled, and came out 0.16 eV above the valence-band top and 0.82 eV below the conduction-band bottom. (0/−1) isn't settled, and came out 0.40 eV above the valence-band top and 0.58 eV below the conduction-band bottom.", "Counting from the valence-band top, the study from r²SCAN's energies, in HSE06's gap of 1.0 eV, has (0/−1) at 0.26 eV. That puts (0/−1) 0.73 eV below HSE06's conduction-band bottom.", "At a charge of −1, it has 3 Ge at 2.62 to 2.69 Å, where Ge had 3 Ge at 2.54 to 2.58 Å. At a charge of 0, with one unpaired electron, it has 3 Ge at 2.62 to 2.78 Å, where Ge had 3 Ge at 2.54 to 2.58 Å. At a charge of +1, it has 3 Ge at 2.61 to 2.93 Å, where Ge had 3 Ge at 2.54 to 2.58 Å, and lies 0.3 Å off the site.", "At a charge of +1 a carrier has a wide orbital, which in so small a cell gains up to 0.14 eV too much by exchange with itself, so it may be bound that much less.", "The remaining notes are on the crystal's structure and ground state.", "At its size, the gap in r²SCAN is typically 20 to 40% too narrow, by our tests, and can be under half the real one."]}, "run_times": {"this_property": ["Our DFT code, r²SCAN DFPT permittivity and Born charges with their ground state (24 atoms, 36 k-points, further k-points of its own for the field's response): 3.8 min on 16 vCPUs (AMD EPYC).", "Our DFT code, RPA@r²SCAN dielectric matrix at one q-point with its ground state (24 atoms, 2 k-points, 3,068 empty bands, 100 eV screening cutoff): 5.3 min on 16 vCPUs (AMD EPYC).", "Our DFT code, DD-RSH-CAM single point (24 atoms, 18 k-points): 3.2 min on 32 vCPUs (Intel Xeon).", "Our DFT code, DD-RSH-CAM's screened stand-in single point with band energies (24 atoms, 18 k-points, bands at 3 k-points): 6.4 min on 32 vCPUs (AMD EPYC).", "Our DFT code, r²SCAN single point (24 atoms, 18 k-points): 90 s on 4 vCPUs (AMD EPYC 7R43).", "Our DFT code, HSE06 single point with band energies (24 atoms, 18 k-points, bands at 3 k-points): 4.5 min on 32 vCPUs (AMD EPYC).", "Our DFT code, r²SCAN single point with band energies (24 atoms, 32 k-points, bands at 4 k-points): 45 s on 4 vCPUs (Intel Xeon 6975P-C).", "Our DFT code, r²SCAN DFPT Γ-point phonons, permittivity and Born charges with their ground state (24 atoms, 36 k-points, further k-points of its own for the field's response): 10 min on 16 vCPUs (AMD EPYC).", "pydefect, finite-size charge corrections, 14 runs: 2 to 3 s each on 4 vCPUs (AMD EPYC), summing to 31 s.", "Its runs, timed or not, include those on the perfect crystal, and the semilocal search for the defect's structures."]}}